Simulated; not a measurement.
{"series": "Wet etching by water, with 3 further water molecules: GaCl₂(H₂O) bound to an element of group V", "what_changes": "the group that leaves", "about": "These values are gathered from the members' own records, and the series may have further members that aren't given here. A pair of members is compared in the methods that have both. The methods disagree on it if two put it in opposite orders, each by more than any stated margin, and it's otherwise too close to tell if one is within that margin. Signs are counted likewise. A percentage is null where the mean size is within the margin. Agreement between methods doesn't show that they're right.", "quantities": [{"quantity": "the free-energy barrier at 25 °C, in kJ/mol, as the largest rise from the separate reactants, their complex or an intermediate", "methods_and_checks": ["Each cluster is a free molecule, whose name gives the bond that breaks after a dash, or as atoms 1 and 2 of its SMILES, and one step's rate isn't a film's etch rate. The functionals' values are def2-TZVPD single points by PySCF 2.15.1, in SMD water unless another continuum is named, on B3LYP-D4's structures, which a learned potential proposed, and with B3LYP-D4's vibrations. Any CCSD(T) is Psi4 1.11's DLPNO, with MP2's correction to the basis limit and ωB97M-V's solvation. The separate reactants are the cluster alone, and the etchant with its waters, each at 1 mol/L but for water, which is pure. Every method's barrier is along the path whose top is the lowest found by ωB97M-V, though it may start from a minimum beside that path, and every method's highest free energy is on that same path, which needn't be the lowest by the other methods. These calculations missed their check against measurements. ωB97M-V's barriers are 13 kJ/mol (17%) off on average for molecules in water, and order 49 of 53 clearly different pairs rightly, but its differences are about as far off as the measured ones are large. Against films' etch rates it's 27 kJ/mol (30%) off for Si, Ge and their compounds, and 44 (54%) too low for metals' oxides. It orders only 24 of 35 clear pairs of films rightly, and wrongly makes nitride faster than silica in dilute HF, and Ge slower than Si in H₂O₂.", "A metal starts with at most four neighbours here, fewer than it has in many solids, and so may react far more easily than its film. Its levels include its uptake of water, which is taken to be fast, so they aren't like for like with a nonmetal's. It can take up only the case's own few waters, which it shares with any second metal, so it may still have too few."], "members": [{"member": "GaCl₂(H₂O)–NH₂", "note": "Hydrolysis. The cluster's form has NH₃(Ga) and OH(Ga) in place of the named form's NH₂(Ga) and OH₂(Ga), since none was found that is clearly lower by ωB97M-V.", "ωB97M-V": 49.3, "PBE0-D3(BJ)": 50.3, "r²SCAN-D4": 45.2, "LC-ωPBE-D3(BJ)": 54.3, "ωB97M-V in C-PCM": 44.1}, {"member": "GaCl₂(H₂O)–PH₂", "note": "Hydrolysis.", "ωB97M-V": 63.8, "PBE0-D3(BJ)": 50.9, "r²SCAN-D4": 45.6, "LC-ωPBE-D3(BJ)": 48.3, "ωB97M-V in C-PCM": 61.8}, {"member": "GaCl₂(H₂O)–AsH₂", "note": "Hydrolysis.", "ωB97M-V": 68.1, "PBE0-D3(BJ)": 58.0, "r²SCAN-D4": 53.0, "LC-ωPBE-D3(BJ)": 53.0, "ωB97M-V in C-PCM": 78.1}, {"member": "GaCl₂(H₂O)–SbH₂", "note": "Hydrolysis.", "ωB97M-V": 96.2, "PBE0-D3(BJ)": 88.9, "r²SCAN-D4": 86.2, "LC-ωPBE-D3(BJ)": 78.0, "ωB97M-V in C-PCM": 108.6}], "agreement": {"margin": 4.0, "all methods": {"on_each_member's_sign": {"agree": 4, "disagree": 0}, "on_each_pair's_order": {"agree": 4, "disagree": 1, "too_close_to_tell": 1}}, "PBE0-D3(BJ) against ωB97M-V": {"on_each_member's_sign": {"agree": 4, "disagree": 0}, "on_each_pair's_order": {"agree": 5, "disagree": 0, "too_close_to_tell": 1}, "mean_difference": -7.32, "mean_absolute_difference_as_percent_of_the_mean_size": 11.3, "mean_absolute_difference_in_changes_between_members_as_percent_of_their_mean_size": 30.7}, "r²SCAN-D4 against ωB97M-V": {"on_each_member's_sign": {"agree": 4, "disagree": 0}, "on_each_pair's_order": {"agree": 5, "disagree": 0, "too_close_to_tell": 1}, "mean_difference": -11.8, "mean_absolute_difference_as_percent_of_the_mean_size": 17.1, "mean_absolute_difference_in_changes_between_members_as_percent_of_their_mean_size": 32.7}, "LC-ωPBE-D3(BJ) against ωB97M-V": {"on_each_member's_sign": {"agree": 4, "disagree": 0}, "on_each_pair's_order": {"agree": 4, "disagree": 1, "too_close_to_tell": 1}, "mean_difference": -10.9, "mean_absolute_difference_as_percent_of_the_mean_size": 19.4, "mean_absolute_difference_in_changes_between_members_as_percent_of_their_mean_size": 48.3}, "ωB97M-V in C-PCM against ωB97M-V": {"on_each_member's_sign": {"agree": 4, "disagree": 0}, "on_each_pair's_order": {"agree": 6, "disagree": 0}, "mean_difference": 3.8, "mean_absolute_difference_as_percent_of_the_mean_size": 10.7, "mean_absolute_difference_in_changes_between_members_as_percent_of_their_mean_size": 44.7}}}, {"quantity": "the path's highest free energy above the separate reactants at 25 °C, in kJ/mol", "methods_and_checks": ["Each cluster is a free molecule, whose name gives the bond that breaks after a dash, or as atoms 1 and 2 of its SMILES, and one step's rate isn't a film's etch rate. The functionals' values are def2-TZVPD single points by PySCF 2.15.1, in SMD water unless another continuum is named, on B3LYP-D4's structures, which a learned potential proposed, and with B3LYP-D4's vibrations. Any CCSD(T) is Psi4 1.11's DLPNO, with MP2's correction to the basis limit and ωB97M-V's solvation. The separate reactants are the cluster alone, and the etchant with its waters, each at 1 mol/L but for water, which is pure. Every method's barrier is along the path whose top is the lowest found by ωB97M-V, though it may start from a minimum beside that path, and every method's highest free energy is on that same path, which needn't be the lowest by the other methods. These calculations missed their check against measurements. ωB97M-V's barriers are 13 kJ/mol (17%) off on average for molecules in water, and order 49 of 53 clearly different pairs rightly, but its differences are about as far off as the measured ones are large. Against films' etch rates it's 27 kJ/mol (30%) off for Si, Ge and their compounds, and 44 (54%) too low for metals' oxides. It orders only 24 of 35 clear pairs of films rightly, and wrongly makes nitride faster than silica in dilute HF, and Ge slower than Si in H₂O₂.", "A metal starts with at most four neighbours here, fewer than it has in many solids, and so may react far more easily than its film. Its levels include its uptake of water, which is taken to be fast, so they aren't like for like with a nonmetal's. It can take up only the case's own few waters, which it shares with any second metal, so it may still have too few."], "members": [{"member": "GaCl₂(H₂O)–NH₂", "ωB97M-V": 49.3, "PBE0-D3(BJ)": 50.3, "r²SCAN-D4": 45.2, "LC-ωPBE-D3(BJ)": 54.3, "ωB97M-V in C-PCM": 44.1}, {"member": "GaCl₂(H₂O)–PH₂", "ωB97M-V": 59.1, "PBE0-D3(BJ)": 38.9, "r²SCAN-D4": 33.8, "LC-ωPBE-D3(BJ)": 40.8, "ωB97M-V in C-PCM": 52.2}, {"member": "GaCl₂(H₂O)–AsH₂", "ωB97M-V": 66.0, "PBE0-D3(BJ)": 47.6, "r²SCAN-D4": 44.0, "LC-ωPBE-D3(BJ)": 45.9, "ωB97M-V in C-PCM": 70.8}, {"member": "GaCl₂(H₂O)–SbH₂", "ωB97M-V": 93.3, "PBE0-D3(BJ)": 78.9, "r²SCAN-D4": 76.1, "LC-ωPBE-D3(BJ)": 72.3, "ωB97M-V in C-PCM": 101.3}], "agreement": {"margin": 4.0, "all methods": {"on_each_member's_sign": {"agree": 4, "disagree": 0}, "on_each_pair's_order": {"agree": 4, "disagree": 2}}, "PBE0-D3(BJ) against ωB97M-V": {"on_each_member's_sign": {"agree": 4, "disagree": 0}, "on_each_pair's_order": {"agree": 4, "disagree": 1, "too_close_to_tell": 1}, "mean_difference": -13.0, "mean_absolute_difference_as_percent_of_the_mean_size": 20.2, "mean_absolute_difference_in_changes_between_members_as_percent_of_their_mean_size": 48.7}, "r²SCAN-D4 against ωB97M-V": {"on_each_member's_sign": {"agree": 4, "disagree": 0}, "on_each_pair's_order": {"agree": 4, "disagree": 1, "too_close_to_tell": 1}, "mean_difference": -17.1, "mean_absolute_difference_as_percent_of_the_mean_size": 25.6, "mean_absolute_difference_in_changes_between_members_as_percent_of_their_mean_size": 49.2}, "LC-ωPBE-D3(BJ) against ωB97M-V": {"on_each_member's_sign": {"agree": 4, "disagree": 0}, "on_each_pair's_order": {"agree": 4, "disagree": 2}, "mean_difference": -13.6, "mean_absolute_difference_as_percent_of_the_mean_size": 24.1, "mean_absolute_difference_in_changes_between_members_as_percent_of_their_mean_size": 57.5}, "ωB97M-V in C-PCM against ωB97M-V": {"on_each_member's_sign": {"agree": 4, "disagree": 0}, "on_each_pair's_order": {"agree": 6, "disagree": 0}, "mean_difference": 0.175, "mean_absolute_difference_as_percent_of_the_mean_size": 9.3, "mean_absolute_difference_in_changes_between_members_as_percent_of_their_mean_size": 39.4}}}, {"quantity": "the free energy of the whole reaction with the neutral reagent, between separate molecules with no explicit water at 25 °C, in kJ/mol", "methods_and_checks": ["Each cluster is a free molecule, whose name gives the bond that breaks after a dash, or as atoms 1 and 2 of its SMILES, and one step's rate isn't a film's etch rate. The functionals' values are def2-TZVPD single points by PySCF 2.15.1, in SMD water unless another continuum is named, on B3LYP-D4's structures, which a learned potential proposed, and with B3LYP-D4's vibrations. Any CCSD(T) is Psi4 1.11's DLPNO, with MP2's correction to the basis limit and ωB97M-V's solvation. The separate reactants are the cluster alone, and the etchant with its waters, each at 1 mol/L but for water, which is pure.", "Against eight measured equilibria, ωB97M-V's net reactions are 28 kJ/mol (109%) too favourable for the four in which HF replaces a borate's OH, and 6 (47%) off on average for the rest."], "members": [{"member": "GaCl₂(H₂O)–NH₂", "note": "The form of [NH2][Ga](<-[OH2])([Cl])[Cl] that is used has NH₃(Ga) and OH(Ga) in place of the named form's NH₂(Ga) and OH₂(Ga), since none was found that is clearly lower by ωB97M-V.", "ωB97M-V": 48.6, "PBE0-D3(BJ)": 53.3, "r²SCAN-D4": 50.2, "LC-ωPBE-D3(BJ)": 55.2, "CCSD(T)": 50.4, "ωB97M-V in C-PCM": 51.3}, {"member": "GaCl₂(H₂O)–PH₂", "ωB97M-V": -11.9, "PBE0-D3(BJ)": -0.9, "r²SCAN-D4": -11.4, "LC-ωPBE-D3(BJ)": -10.7, "CCSD(T)": -10.5, "ωB97M-V in C-PCM": -12.3}, {"member": "GaCl₂(H₂O)–AsH₂", "ωB97M-V": 2.8, "PBE0-D3(BJ)": 12.9, "r²SCAN-D4": 1.2, "LC-ωPBE-D3(BJ)": 1.4, "CCSD(T)": 4.1, "ωB97M-V in C-PCM": 1.1}, {"member": "GaCl₂(H₂O)–SbH₂", "ωB97M-V": 8.7, "PBE0-D3(BJ)": 20.4, "r²SCAN-D4": 7.2, "LC-ωPBE-D3(BJ)": 6.6, "CCSD(T)": 10.6, "ωB97M-V in C-PCM": 7.5}], "agreement": {"margin": 4.0, "all methods": {"on_each_member's_sign": {"agree": 2, "disagree": 0, "too_close_to_tell": 2}, "on_each_pair's_order": {"agree": 6, "disagree": 0}}, "PBE0-D3(BJ) against ωB97M-V": {"on_each_member's_sign": {"agree": 2, "disagree": 0, "too_close_to_tell": 2}, "on_each_pair's_order": {"agree": 6, "disagree": 0}, "mean_difference": 9.38, "mean_absolute_difference_as_percent_of_the_mean_size": 52.1, "mean_absolute_difference_in_changes_between_members_as_percent_of_their_mean_size": 11.7}, "r²SCAN-D4 against ωB97M-V": {"on_each_member's_sign": {"agree": 3, "disagree": 0, "too_close_to_tell": 1}, "on_each_pair's_order": {"agree": 6, "disagree": 0}, "mean_difference": -0.25, "mean_absolute_difference_as_percent_of_the_mean_size": 7.2, "mean_absolute_difference_in_changes_between_members_as_percent_of_their_mean_size": 6.2}, "LC-ωPBE-D3(BJ) against ωB97M-V": {"on_each_member's_sign": {"agree": 3, "disagree": 0, "too_close_to_tell": 1}, "on_each_pair's_order": {"agree": 6, "disagree": 0}, "mean_difference": 1.08, "mean_absolute_difference_as_percent_of_the_mean_size": 15.7, "mean_absolute_difference_in_changes_between_members_as_percent_of_their_mean_size": 15.3}, "CCSD(T) against ωB97M-V": {"on_each_member's_sign": {"agree": 3, "disagree": 0, "too_close_to_tell": 1}, "on_each_pair's_order": {"agree": 6, "disagree": 0}, "mean_difference": 1.6, "mean_absolute_difference_as_percent_of_the_mean_size": 8.9, "mean_absolute_difference_in_changes_between_members_as_percent_of_their_mean_size": 1.2}, "ωB97M-V in C-PCM against ωB97M-V": {"on_each_member's_sign": {"agree": 3, "disagree": 0, "too_close_to_tell": 1}, "on_each_pair's_order": {"agree": 6, "disagree": 0}, "mean_difference": -0.15, "mean_absolute_difference_as_percent_of_the_mean_size": 8.3, "mean_absolute_difference_in_changes_between_members_as_percent_of_their_mean_size": 7.5}}}]}